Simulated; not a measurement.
{"material": "amorphous SiO₂/largely crystalline HfO₂ with an oxide layer of 75% Lu and 25% Ho", "family": "dipole layers between amorphous silica and largely crystalline hafnia", "design": {"dopant": "Ho", "codopant": "Lu", "share": 75}, "added_cations_1e14_per_cm2": {"Ho": 1.81, "Lu": 5.44}, "method": "Learned potentials made this structure. NEP89 quenched the two films, and PET-MAD relaxed them, and then, with every mass set to 25 u, melted the middle of the stack at 5000 K, held it at 3200 K for 4.5 ps, cooled it to 1400 K in 9 ps and then to 100 K, and relaxed it. r²SCAN in our DFT code at 500 eV (PAW, Γ point, dipole correction) then relaxed it for up to 12 steps, towards 0.12 eV/Å. Atoms tagged 0 stayed where the potentials put them, and those tagged 2 moved as one body. The undoped stacks' and crystalline oxides' values were calculated beforehand in our DFT code, with the same PAW files. A threshold shift is the vacuum step of a blank, which is the same stack with a layer of HfO₂, less this stack's. The learned potential is poor for open 4f shells, so it melted Y in place of Ho, and only the DFT relaxation tells the two apart. There Ho is trivalent, with its 4f electrons held in the core, so their levels are left out of the gap.", "check_against_measurements": "This method missed its check: for six elements, differences between mean shifts were 0.32 V off, where 0.25 was allowed and predicting no change gives 0.44. That supports a large change's direction, and not its size. The other quantities are unchecked. No measured shift was compared for Ho. No measured shift was compared for Lu.", "limits": "There is no silicon channel, gate metal or fixed charge, and the layer was put at the interface by hand. The potentials have no explicit long-range electrostatics. PET-MAD's energies favour large dipoles more than r²SCAN's do, so it probably exaggerates differences between layers. The slab's free faces can set its gap. The melt's height is fixed by an assumed volume for each oxide, which the added thickness mostly repeats.", "note": "This is one small glass. Its step scatters from glass to glass by 0.6 to 1.2 V, depending on the layer, so only the mean of many is a prediction. A state's shares are as our DFT code divides it among the atoms, and another division would give other shares.", "caution": "Some of these results are doubtful; see the notes after them.", "zero_of_the_shifts": "The blank only adds HfO₂ to HfO₂, which should shift nothing, yet its vacuum step lies 0.26 ± 0.05 V from that of the stack with no layer, for an unknown cause. So the zero of these shifts is unsure by about that much, and those from the blank were mostly more negative than the measured ones. This layer's mean shift is negative from the blank and positive from the stack with no layer, so the calculation doesn't show which way it moves a threshold.", "threshold_shift_of_all_cells_V": {"mean": -0.136, "standard_error": 0.077, "cells": 128, "mean_from_the_stack_with_no_layer": 0.129}, "r2SCAN": {"vacuum_step_hafnia_less_silica_eV": -0.356, "slab_gap_eV": 3.965, "highest_filled_state_shares": {"O": 0.95, "Si": 0.0, "Hf": 0.05, "Lu": 0.0, "Ho": 0.0}, "lowest_empty_state_shares": {"O": 0.37, "Si": 0.01, "Hf": 0.51, "Lu": 0.08, "Ho": 0.04}, "threshold_shift_V": -1.304, "largest_force_left_eV_per_angstrom": 0.34, "dopants": {"Ho": {"effective_coordination_number": 4.43, "oxygen_bond_angstrom": 2.205, "share_of_its_oxygens_on_Si": 0.6, "share_of_its_oxygens_on_Hf": 0.5}, "Lu": {"effective_coordination_number": 5.33, "oxygen_bond_angstrom": 2.206, "share_of_its_oxygens_on_Si": 0.42, "share_of_its_oxygens_on_Hf": 0.61}}, "Si_O_Si_bridges": 41, "oxygens_on_one_Si": 14, "O_O_bonds": 0}, "structure_from_the_learned_potentials": {"cell_angstrom": [10.5, 10.5, 29.0], "elements": "O O O O O O Si O O O O Si O Si O O O O O O Si Si O O O Si O O Si Si O O Si O O O Si Si O O O Si O Si O Si O O O O O Si Si Si O O Si Si O Si O Si O Si O O O Si O O O Si O Hf Hf O O Hf O Hf Hf O O Hf O O Hf O O O O O Hf Hf Hf O O O O O O Hf O Hf O O O Hf O Hf O Hf Hf Hf O O Hf O O O O O O Hf O O O O O O O O Hf O O O Hf Hf O O Hf Hf O O Lu O O O O O Ho O Lu O Lu Lu O O O Lu O Ho Lu O", "tags": "01110010100100101010101110010100001011001011010001100111001001001101110112221122112222222111111122212222122211122111112121111222112112212122211111111111111111111111", "positions_angstrom": [[5.513, 0.102, 5.525], [9.934, 0.612, 9.942], [10.324, 5.892, 12.165], [6.168, 7.03, 10.344], [1.048, 9.253, 6.289], [4.401, 6.578, 8.413], [4.342, 3.632, 9.665], [0.268, 1.223, 5.484], [7.147, 4.676, 14.414], [9.171, 1.807, 7.47], [7.974, 6.078, 5.356], [7.696, 9.712, 16.253], [6.774, 4.021, 6.334], [9.333, 6.546, 8.098], [1.462, 7.15, 10.632], [2.059, 8.61, 8.602], [1.763, 9.737, 10.886], [5.366, 3.629, 8.416], [9.493, 6.563, 9.7], [2.837, 3.448, 8.976], [5.084, 7.705, 9.346], [8.251, 4.642, 6.134], [4.604, 4.925, 10.619], [9.821, 8.408, 11.513], [3.221, 2.333, 13.374], [6.03, 10.327, 8.539], [4.247, 4.987, 6.371], [6.48, 0.212, 10.014], [10.263, 1.562, 8.622], [2.329, 8.417, 10.151], [8.074, 7.434, 7.543], [4.642, 2.486, 6.117], [9.298, 1.867, 5.85], [9.106, 3.44, 5.412], [8.021, 9.604, 12.928], [2.879, 0.58, 6.024], [4.496, 2.193, 12.38], [1.091, 4.982, 12.631], [4.71, 0.629, 7.998], [7.489, 8.835, 5.429], [7.147, 8.264, 15.603], [4.408, 0.924, 6.408], [2.362, 5.711, 13.26], [9.571, 9.164, 12.946], [7.22, 0.104, 7.486], [7.069, 3.916, 13.013], [5.75, 8.758, 8.302], [9.016, 5.047, 7.524], [2.831, 7.26, 6.468], [1.525, 1.761, 11.037], [7.083, 7.128, 17.992], [1.318, 0.357, 6.404], [1.547, 7.996, 7.195], [1.592, 3.149, 10.075], [0.528, 3.947, 13.765], [1.578, 4.25, 11.231], [7.268, 7.373, 6.109], [4.265, 6.544, 6.791], [4.417, 2.402, 10.776], [5.257, 3.793, 6.803], [1.049, 0.831, 7.941], [5.746, 5.842, 11.371], [5.643, 7.14, 6.149], [7.098, 10.354, 5.874], [5.403, 3.425, 13.059], [3.93, 8.302, 10.359], [0.276, 7.023, 7.477], [0.651, 0.375, 11.029], [5.137, 6.435, 12.752], [0.248, 3.01, 9.189], [8.124, 0.929, 5.212], [10.373, 6.99, 10.988], [1.735, 7.136, 19.817], [0.429, 1.82, 23.357], [0.429, 7.075, 23.356], [5.682, 2.973, 23.779], [4.256, 10.138, 17.871], [5.676, 8.496, 18.537], [9.183, 8.224, 23.78], [9.18, 9.66, 22.252], [7.769, 0.468, 19.498], [9.268, 1.246, 18.5], [2.174, 8.222, 23.782], [7.429, 7.076, 23.361], [7.428, 0.571, 21.771], [3.928, 0.57, 21.769], [2.179, 4.409, 22.259], [5.68, 8.224, 23.788], [9.18, 5.782, 23.729], [3.956, 7.572, 17.94], [5.695, 4.602, 20.062], [3.885, 2.463, 19.275], [3.094, 6.314, 16.637], [2.776, 9.7, 16.506], [7.241, 5.824, 19.579], [10.192, 8.446, 14.189], [7.432, 3.297, 21.964], [3.929, 5.822, 21.774], [0.432, 5.813, 21.776], [5.354, 0.88, 12.795], [0.431, 3.288, 21.967], [3.928, 7.073, 23.36], [5.676, 0.533, 23.726], [2.178, 9.658, 22.25], [1.597, 0.376, 15.443], [0.429, 8.537, 21.957], [2.182, 5.78, 23.73], [5.681, 4.413, 22.255], [9.218, 9.583, 20.164], [2.419, 3.384, 18.22], [6.508, 1.895, 19.122], [5.679, 9.661, 22.256], [9.183, 4.411, 22.258], [0.522, 8.751, 19.571], [2.456, 4.366, 15.84], [3.892, 4.875, 17.995], [0.104, 0.916, 17.123], [7.038, 0.412, 15.426], [2.177, 2.97, 23.787], [4.926, 2.713, 16.49], [3.93, 3.296, 21.97], [4.309, 9.755, 15.119], [0.433, 3.859, 17.959], [3.835, 0.515, 19.631], [4.754, 6.358, 15.384], [9.178, 0.53, 23.724], [3.93, 8.544, 21.971], [0.428, 0.564, 21.772], [9.082, 4.959, 20.047], [9.476, 5.876, 15.873], [7.428, 5.823, 21.776], [10.435, 2.414, 15.75], [5.589, 3.363, 18.268], [9.18, 2.972, 23.784], [5.677, 5.782, 23.728], [2.258, 9.867, 20.119], [7.43, 1.827, 23.353], [0.354, 5.617, 19.316], [7.428, 8.544, 21.97], [2.178, 0.528, 23.723], [3.928, 1.823, 23.355], [0.36, 4.435, 15.974], [2.092, 4.491, 19.945], [1.178, 6.086, 17.254], [10.49, 7.857, 16.268], [7.045, 4.938, 11.725], [5.666, 7.228, 20.044], [10.452, 0.194, 12.528], [9.31, 9.823, 16.355], [7.178, 9.818, 17.841], [1.074, 1.787, 13.916], [7.849, 2.572, 12.652], [7.28, 0.71, 11.844], [1.926, 1.424, 17.922], [4.011, 4.812, 14.072], [3.74, 6.206, 19.751], [0.98, 9.429, 17.689], [5.636, 9.937, 20.07], [9.913, 7.319, 18.673], [7.372, 5.922, 16.161], [7.114, 4.604, 17.826], [5.441, 8.122, 14.225], [5.218, 1.202, 15.105], [2.219, 7.944, 15.759]]}, "structure_after_r2SCAN": {"cell_angstrom": [10.5, 10.5, 29.0], "elements": "O O O O O O Si O O O O Si O Si O O O O O O Si Si O O O Si O O Si Si O O Si O O O Si Si O O O Si O Si O Si O O O O O Si Si Si O O Si Si O Si O Si O Si O O O Si O O O Si O Hf Hf O O Hf O Hf Hf O O Hf O O Hf O O O O O Hf Hf Hf O O O O O O Hf O Hf O O O Hf O Hf O Hf Hf Hf O O Hf O O O O O O Hf O O O O O O O O Hf O O O Hf Hf O O Hf Hf O O Lu O O O O O Ho O Lu O Lu Lu O O O Lu O Ho Lu O", "tags": "01110010100100101010101110010100001011001011010001100111001001001101110112221122112222222111111122212222122211122111112121111222112112212122211111111111111111111111", "positions_angstrom": [[5.513, 0.102, 5.525], [9.934, 0.578, 9.895], [10.548, 5.971, 12.18], [6.227, 6.986, 10.244], [1.048, 9.253, 6.289], [4.401, 6.578, 8.413], [4.334, 3.586, 9.648], [0.268, 1.223, 5.484], [7.037, 4.61, 14.182], [9.171, 1.807, 7.47], [7.974, 6.078, 5.356], [7.634, 9.821, 15.856], [6.774, 4.021, 6.334], [9.333, 6.546, 8.098], [1.58, 7.172, 10.618], [2.059, 8.61, 8.602], [1.817, 9.805, 10.865], [5.366, 3.629, 8.416], [9.582, 6.48, 9.689], [2.837, 3.448, 8.976], [5.107, 7.698, 9.334], [8.251, 4.642, 6.134], [4.645, 4.874, 10.565], [9.88, 8.426, 11.318], [3.291, 2.341, 13.327], [6.03, 10.327, 8.539], [4.247, 4.987, 6.371], [6.48, 0.222, 10.002], [10.263, 1.562, 8.622], [2.389, 8.473, 10.144], [8.074, 7.434, 7.543], [4.642, 2.486, 6.117], [9.298, 1.867, 5.85], [9.106, 3.44, 5.412], [7.932, 9.434, 12.714], [2.879, 0.58, 6.024], [4.5, 2.086, 12.275], [1.311, 5.024, 12.638], [4.71, 0.629, 7.998], [7.489, 8.835, 5.429], [7.181, 8.344, 15.226], [4.408, 0.924, 6.408], [2.592, 5.56, 13.455], [9.514, 9.129, 12.75], [7.22, 0.104, 7.486], [7.153, 3.831, 12.785], [5.75, 8.758, 8.302], [9.016, 5.047, 7.524], [2.831, 7.26, 6.468], [1.438, 1.804, 11.105], [6.869, 7.313, 17.583], [1.318, 0.357, 6.404], [1.547, 7.996, 7.195], [1.605, 3.172, 10.089], [0.552, 3.954, 13.616], [1.744, 4.309, 11.21], [7.268, 7.373, 6.109], [4.265, 6.544, 6.791], [4.344, 2.291, 10.674], [5.257, 3.793, 6.803], [1.049, 0.831, 7.941], [5.838, 5.766, 11.253], [5.643, 7.14, 6.149], [7.098, 10.354, 5.874], [5.527, 3.296, 12.734], [3.99, 8.36, 10.35], [0.276, 7.023, 7.477], [0.627, 0.37, 10.997], [5.289, 6.356, 12.631], [0.251, 3.004, 9.213], [8.124, 0.929, 5.212], [10.49, 6.981, 10.938], [1.495, 7.314, 19.454], [0.198, 1.991, 22.887], [0.198, 7.246, 22.885], [5.45, 3.144, 23.309], [4.145, 10.542, 17.217], [5.467, 8.665, 18.05], [8.952, 8.396, 23.31], [8.949, 9.831, 21.782], [7.561, 0.615, 19.058], [9.154, 1.326, 18.152], [1.943, 8.393, 23.312], [7.198, 7.247, 22.89], [7.197, 0.742, 21.301], [3.697, 0.742, 21.299], [1.948, 4.58, 21.789], [5.448, 8.395, 23.318], [8.948, 5.953, 23.259], [3.641, 7.862, 17.378], [5.55, 4.75, 19.615], [3.828, 2.674, 18.794], [2.942, 6.325, 16.092], [2.674, 9.514, 16.104], [7.05, 6.021, 19.161], [10.105, 8.373, 13.965], [7.201, 3.468, 21.494], [3.698, 5.993, 21.304], [0.201, 5.984, 21.306], [5.263, 0.738, 12.72], [0.2, 3.459, 21.496], [3.697, 7.244, 22.89], [5.445, 0.704, 23.256], [1.947, 9.829, 21.78], [1.75, 0.526, 15.234], [0.198, 8.708, 21.487], [1.951, 5.951, 23.26], [5.45, 4.584, 21.784], [8.964, 9.682, 19.713], [2.244, 3.588, 17.878], [6.424, 2.046, 18.413], [5.448, 9.832, 21.786], [8.952, 4.582, 21.788], [0.301, 8.894, 19.186], [2.268, 4.22, 15.784], [3.766, 5.107, 17.623], [0.05, 0.974, 16.875], [6.874, 0.477, 15.031], [1.946, 3.141, 23.317], [4.886, 3.076, 15.877], [3.698, 3.467, 21.499], [4.2, 9.494, 14.757], [0.202, 3.934, 17.686], [3.539, 0.738, 19.098], [4.861, 6.396, 15.207], [8.947, 0.701, 23.254], [3.699, 8.715, 21.501], [0.197, 0.734, 21.302], [8.856, 5.111, 19.631], [9.351, 5.898, 15.565], [7.197, 5.994, 21.306], [10.323, 2.383, 15.456], [5.459, 3.6, 17.824], [8.948, 3.143, 23.314], [5.446, 5.953, 23.258], [2.054, 9.992, 19.656], [7.198, 1.998, 22.883], [0.147, 5.75, 18.957], [7.197, 8.715, 21.499], [1.947, 0.699, 23.252], [3.697, 1.994, 22.885], [0.164, 4.409, 15.718], [1.925, 4.703, 19.565], [1.099, 6.141, 16.978], [10.324, 7.846, 15.996], [7.167, 4.865, 11.507], [5.397, 7.432, 19.563], [10.371, 0.164, 12.455], [9.236, 9.955, 15.982], [7.038, 9.929, 17.41], [1.093, 1.836, 13.719], [8.045, 2.551, 12.469], [7.234, 0.682, 11.868], [1.758, 1.589, 17.873], [4.411, 4.499, 14.167], [3.468, 6.462, 19.298], [0.88, 9.485, 17.295], [5.382, 10.14, 19.536], [9.709, 7.44, 18.256], [7.234, 6.061, 15.787], [7.016, 4.794, 17.448], [5.531, 8.155, 13.826], [4.914, 1.046, 15.169], [1.948, 7.868, 15.261]]}, "notes_on_the_results": {"known_limit": "Where our DFT code holds a lanthanide's 4f shell in the core, it uses pslibrary's PAW files with an added f projector. That projector was set by agreement with VASP, so a repeat in VASP isn't wholly independent. "}, "run_times": ["melt and quench of 2 cells with the learned potential PET-MAD, 64 runs (164 atoms): 2,231 to 6,120 s each on 4 vCPUs (AMD EPYC, Intel Xeon).", "r²SCAN relaxation in our DFT code, 128 runs (164 atoms): 119 to 1,340 s each on 16 vCPUs (AMD EPYC, Intel Xeon).", "HSE06 single point in our DFT code, 4 runs (164 atoms): 562 to 1,025 s each on 16 vCPUs (AMD EPYC, Intel Xeon)."]}